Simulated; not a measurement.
{"formula": "FeIr5", "space_group": "P4/mmm", "property": "Bader charges", "method": {"name": "r²SCAN, with Bader's analysis of the density", "program": "our DFT code", "known_error": "In our tests on over 100 crystals, our DFT code's and VASP's mean charges of an element differed by 0.01 e in the median, and by about 0.3 e at most, in perchlorates, where our DFT code's match a calculation with all the electrons."}, "notes": ["Sites are numbered by element in the order of the structure's list, and are given only where an element's atoms differ by 0.05 e or more.", "A Bader charge is not an oxidation state: in a salt it's usually smaller, and in an alloy it also counts how the atoms share the space.", "Our own script averages the atoms' charges, and gives any maximum of the density on a bond between two like atoms of a non-metal or metalloid to those atoms.", "Electrons between the atoms, as in an electride, count as an atom's unless the density has a maximum there.", "The values leave out spin–orbit coupling.", "The remaining notes are on the crystal's structure and ground state.", "r²SCAN puts the magnetic metals Cr, Fe and Co too low in energy beside many of their compounds, so one that has been made can seem unstable, most of all where that element is among its competing phases.", "r²SCAN can give a metal moments that are too large, or that the real one lacks, and can choose the wrong order."], "caution": "The crystal's structure or ground state is in some doubt; see the notes after the results.", "structure": {"cell": {"a": 2.72, "c": 11.243}, "sites": [["Fe", "1a", 0, 0, 0], ["Ir", "1d", 0.5, 0.5, 0.5], ["Ir", "2g", 0, 0, 0.3295], ["Ir", "2h", 0.5, 0.5, 0.1581]], "relaxed_in": "r²SCAN", "starting_structure": "a calculated one from the Alexandria database"}, "values": {"mean_charges_e": {"Fe": 0.72, "Ir": -0.14}, "charges_of_unlike_sites_e": {"Ir1": 0.01, "Ir2": 0.0, "Ir3": -0.36}, "mean_basin_volumes_Å3": {"Fe": 9.5, "Ir": 14.7}}, "ground_state": {"method": "r²SCAN", "program": "our DFT code", "energy_above_hull_meV_per_atom": 41, "magnetic_order": "antiferromagnetic"}, "notes_on_the_results": {"notes": ["The remaining notes are on the crystal's structure and ground state.", "Another structure of this formula, one from Alexandria in space group Cmmm, lies 19 meV per atom below the crystal."]}, "run_times": {"this_property": ["Our DFT code, r²SCAN single point with Bader charges (12 atoms, 486 k-points, spin-polarised): 19 s on 16 vCPUs (AMD EPYC)."]}}